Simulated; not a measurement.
{"formula": "Ga2Al5", "space_group": "R-3m", "property": "Bader charges", "method": {"name": "r²SCAN, with Bader's analysis of the density", "program": "our DFT code", "known_error": "In our tests on over 100 crystals, our DFT code's and VASP's mean charges of an element differed by 0.01 e in the median, and by about 0.3 e at most, in perchlorates, where our DFT code's match a calculation with all the electrons."}, "notes": ["Sites are numbered by element in the order of the structure's list, and are given only where an element's atoms differ by 0.05 e or more.", "A Bader charge is not an oxidation state: in a salt it's usually smaller, and in an alloy it also counts how the atoms share the space.", "Our own script averages the atoms' charges, and gives any maximum of the density on a bond between two like atoms of a non-metal or metalloid to those atoms.", "Electrons between the atoms, as in an electride, count as an atom's unless the density has a maximum there."], "values": {"mean_charges_e": {"Ga": -0.43, "Al": 0.17}, "charges_of_unlike_sites_e": {"Al1": 0.2, "Al2": 0.1, "Al3": 0.24}, "mean_basin_volumes_Å3": {"Ga": 18.7, "Al": 15.9}}, "structure": {"cell": {"a": 4.559, "c": 19.47}, "sites": [["Ga", "6c", 0, 0, 0.1429], ["Al", "3a", 0, 0, 0], ["Al", "6c", 0, 0, 0.2883], ["Al", "6c", 0, 0, 0.4284]], "relaxed_in": "r²SCAN", "starting_structure": "a calculated one from the Alexandria database"}, "ground_state": {"method": "r²SCAN", "program": "our DFT code", "energy_above_hull_meV_per_atom": 156, "magnetic_order": "none"}, "run_times": {"this_property": ["Our DFT code, r²SCAN single point with Bader charges (7 atoms, 864 k-points): 15 s on 4 vCPUs (Intel Xeon)."]}}